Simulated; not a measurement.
{"material": "amorphous Fe₅₉B₂₇Nb₁₄", "nominal_atomic_percent": {"B": 27.0, "Fe": 59.0, "Nb": 14.0}, "how_its_cells_were_made": "The learned potential PET-OMat-S 1.0 cooled 4 melts of about 100 atoms (starting temperature 2900 to 3200 K) at 79 to 89 K/ps, with its pressure corrected to DFT's, to 45% of their starting temperature, and then to 300 K in a few ps. VASP, in r²SCAN at one k-point, with collinear spin from a ferromagnetic start, then relaxed each glass's atoms and volume at 0 K. So fast a quench leaves more disorder than a real glass has, and the composition may really crystallise or unmix.", "cell": "Number 2 of 4. One cell's values scatter about the glass's.", "atoms_in_the_cell": {"B": 28, "Fe": 60, "Nb": 14}, "structure": {"method": "A learned potential's quench, relaxed in r²SCAN by VASP.", "cubic_cell_side_angstrom": 10.34, "positions_angstrom": {"B": [[4.46, 5.49, 8.01], [3.16, 7.91, 8.31], [8.64, 10.28, 1.06], [4.01, 2.4, 7.77], [0.11, 3.43, 1.1], [1.63, 2.35, 4.87], [2.85, 1.22, 4.08], [7.79, 1.33, 8.32], [5.61, 0.43, 10.15], [5.73, 7.24, 0.21], [5.1, 3.56, 2.99], [6.26, 3.59, 9.94], [4.78, 0.91, 7.43], [8.45, 5.57, 9.01], [6.75, 8.66, 6.49], [2.46, 5.23, 5.06], [7.97, 5.4, 2.45], [3.08, 7.71, 6.52], [1.19, 8.76, 3.84], [1.26, 4.08, 4.34], [0.06, 8.83, 9.4], [2.08, 0.2, 7.31], [7.83, 8.74, 2.1], [3.92, 10.26, 4.99], [9.09, 3.97, 6.64], [6.67, 5.7, 3.52], [3.0, 9.33, 0.98], [4.96, 2.45, 6.08]], "Fe": [[5.82, 1.96, 8.76], [9.84, 2.83, 4.78], [5.79, 4.19, 4.97], [4.54, 8.77, 9.83], [5.55, 3.92, 7.46], [7.71, 6.84, 0.69], [9.56, 2.07, 7.46], [9.9, 4.35, 2.94], [7.3, 9.22, 4.44], [1.93, 8.06, 9.97], [7.85, 3.46, 8.52], [0.9, 0.58, 3.67], [5.93, 0.24, 5.97], [10.28, 4.17, 8.76], [9.92, 6.37, 1.84], [8.38, 5.03, 4.87], [9.4, 1.78, 2.08], [9.53, 9.52, 2.87], [8.83, 10.15, 9.31], [4.29, 6.0, 6.02], [9.98, 9.18, 5.11], [0.82, 4.07, 6.36], [0.68, 0.39, 8.71], [1.8, 2.49, 8.02], [3.06, 1.31, 1.93], [3.94, 6.46, 9.71], [8.58, 7.58, 5.96], [3.34, 3.93, 6.59], [1.37, 2.79, 2.63], [8.57, 0.9, 4.46], [3.1, 9.53, 3.13], [9.72, 2.03, 9.94], [1.38, 7.92, 2.05], [2.89, 7.33, 4.3], [7.42, 1.5, 0.2], [1.96, 5.43, 2.92], [6.3, 5.58, 9.19], [3.45, 3.85, 1.77], [5.34, 2.31, 1.1], [2.19, 9.39, 5.47], [3.21, 1.39, 6.12], [7.35, 5.39, 7.0], [0.6, 0.89, 6.1], [4.83, 10.17, 1.53], [9.71, 5.93, 7.25], [6.45, 6.78, 5.25], [8.46, 10.14, 6.81], [6.86, 9.14, 0.29], [4.42, 5.61, 3.62], [6.33, 9.97, 8.31], [3.55, 7.06, 1.6], [4.82, 8.49, 5.19], [7.14, 0.4, 2.4], [1.65, 2.55, 0.12], [3.84, 9.51, 7.24], [3.36, 3.37, 4.18], [5.27, 7.48, 7.69], [8.39, 7.2, 3.46], [9.43, 8.38, 0.72], [10.17, 6.64, 9.59]], "Nb": [[5.22, 1.39, 3.84], [1.55, 5.28, 0.47], [8.02, 7.82, 8.48], [0.41, 6.48, 4.75], [3.35, 0.68, 9.36], [7.33, 2.49, 6.09], [5.73, 5.14, 1.36], [2.07, 5.87, 7.76], [0.86, 0.03, 0.92], [0.83, 8.42, 7.36], [7.42, 3.17, 3.08], [8.41, 4.23, 0.55], [3.9, 3.82, 9.54], [5.76, 7.91, 2.67]]}}, "density": {"method": "The volume that VASP's r²SCAN gave after the learned potential's quench.", "known_error": "Against 31 measured amorphous metals it was 3% high on average, and its root-mean-square error in a change was 9%.", "g_per_cm3": 7.44}}